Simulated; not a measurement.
{"formula": "Li3NbO4", "space_group": "Pmn2_1", "property": "refractive index and optical absorption", "method": {"name": "r²SCAN by independent particles, moved to HSE06's gap, without excitons, local fields, phonons or spin–orbit coupling", "program": "dft", "known_error": "In our tests on 54 crystals with direct gaps over 1.2 eV, it missed the refractive index measured below the gap by 3% on average, while Abbe numbers were about a quarter too high, and absorption near the edge was often only half the measured."}, "notes": ["The onsets share the error of HSE06's gap. In our tests on 35 oxides of early transition metals to which it gave over 4 eV, HSE06's gap was always wider than the measured one, mostly an edge of absorption, by 1.0 eV on average.", "Coordinates of k are in the reciprocal axes of the conventional cell.", "The remaining notes are on the crystal's structure and ground state.", "In a wide-gap oxide of Ti, V, Nb, Ta, Mo or W, the gap in r²SCAN is typically 0 to 15% below the measured edge of absorption, by our tests."], "structure": {"cell": {"a": 6.506, "b": 5.604, "c": 4.895}, "sites": [["Li", "2a", 0, 0.1857, 0], ["Li", "4b", 0.2459, 0.3394, 0.4987], ["Nb", "2a", 0, 0.8365, 0.5058], ["O", "2a", 0, 0.1538, 0.3986], ["O", "2a", 0, 0.8344, 0.8854], ["O", "4b", 0.2355, 0.6757, 0.3977]], "relaxed_in": "r²SCAN", "starting_structure": "a calculated one from the Open Quantum Materials Database"}, "values": {"refractive_index_at_long_wavelengths": 1.81, "electronic_permittivity": 3.28, "refractive_index_at_589_nm": 1.84, "refractive_index_at_589_nm_by_polarisation": {"along a": 1.83, "along b": 1.84, "along c": 1.84}, "birefringence_at_long_wavelengths": 0.006, "birefringence_at_589_nm": 0.006, "abbe_number": 43, "onset_of_direct_absorption_at_1_per_μm_eV": 7.12, "onset_above_band_gap_eV": 0.17, "onset_of_direct_absorption_at_10_per_μm_eV": 7.15, "direct_absorption_at_589_nm_per_μm": 0, "efficiency_of_an_ideal_solar_cell_0.5_μm_thick_by_direct_absorption_percent": 0.0}, "ground_state": {"method": "r²SCAN", "program": "dft", "energy_above_hull_meV_per_atom": 21, "magnetic_order": "none"}, "notes_on_the_results": {"notes": ["Every transition is moved up by 1.17 eV, which makes the least direct gap 7.12 eV, as in HSE06. The band gap in HSE06 is 6.95 eV, and without phonons nothing is absorbed between the two.", "The transition across r²SCAN's least direct gap, at a point near k = (0, 0.27, 0), is weak: its Kane energy 2|p|²/m is 0.13 eV, as a mean over polarisations (0.38 along a, 0.00 along b and 0.00 along c). The first transition at that point whose mean Kane energy is 1 eV or more lies 0.52 eV higher. But absorption is strong just above that gap, so the transition across the least direct gap doesn't describe the edge.", "Up to 14 eV, the mean ε₂, smoothed, has peaks of 6.9 at 7.4 eV, 6.6 at 9.3 eV and 6.2 at 10.2 eV.", "The remaining notes are on the crystal's structure and ground state.", "The crystal lies 21 meV per atom above another structure of this formula, a measured one (COD 2009724) in space group I-43m."]}, "run_times": {"this_property": ["HSE06 single point with band energies (16 atoms, 36 k-points, bands at 12 k-points): 26 s on 16 vCPUs (AMD EPYC).", "r²SCAN single point with independent-particle optics, 2 runs (16 atoms, 96 k-points): 16 s (1 k-point for the optics, 40 empty bands) and 1.8 min (55 empty bands) on 4 vCPUs (AMD EPYC).", "Together these used 15 vCPU-minutes."]}}